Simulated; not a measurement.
{"material": "amorphous SiO₂/largely crystalline HfO₂ with an oxide layer of 75% B and 25% Ti", "family": "dipole layers between amorphous silica and largely crystalline hafnia", "design": {"dopant": "B", "codopant": "Ti", "share": 25}, "added_cations_1e14_per_cm2": {"B": 5.44, "Ti": 1.81}, "method": "Learned potentials made this structure. NEP89 quenched the two films, and PET-MAD relaxed them, and then, with every mass set to 25 u, melted the middle of the stack at 5000 K, held it at 3200 K for 4.5 ps, cooled it to 1400 K in 9 ps and then to 100 K, and relaxed it. r²SCAN at 500 eV (PAW, Γ point, dipole correction) then relaxed it for up to 12 steps, towards 0.12 eV/Å. Atoms tagged 0 stayed where the potentials put them, and those tagged 2 moved as one body. The undoped stacks' and crystalline oxides' values were calculated beforehand in the DFT code, with the same PAW files. A threshold shift is the vacuum step of a blank, which is the same stack with a layer of HfO₂, less this stack's.", "check_against_measurements": "This method missed its check: for six elements, differences between mean shifts were 0.32 V off, where 0.25 was allowed and predicting no change gives 0.44. That supports a large change's direction, and not its size. The other quantities are unchecked. No measured shift was compared for B. Measured with Ti alone, in other stacks: about +0.25 V for 1 nm of its oxide (Maeng et al., Applied Physics Letters 96, 082905, 2010).", "limits": "There is no silicon channel, gate metal or fixed charge, and the layer was put at the interface by hand. The potentials have no explicit long-range electrostatics. PET-MAD's energies favour large dipoles more than r²SCAN's do, so it probably exaggerates differences between layers. The slab's free faces can set its gap. The melt's height is fixed by an assumed volume for each oxide, which the added thickness mostly repeats.", "note": "This is one small glass. Its step scatters from glass to glass by 0.6 to 1.2 V, depending on the layer, so only the mean of many is a prediction. A state's shares are as the DFT code divides it among the atoms, and another division would give other shares.", "zero_of_the_shifts": "The blank only adds HfO₂ to HfO₂, which should shift nothing, yet its vacuum step lies 0.26 ± 0.05 V from that of the stack with no layer, for an unknown cause. So the zero of these shifts is unsure by about that much, and those from the blank were mostly more negative than the measured ones. This layer's mean shift is negative from the blank and positive from the stack with no layer, so the calculation doesn't show which way it moves a threshold.", "threshold_shift_of_all_cells_V": {"mean": -0.088, "standard_error": 0.072, "cells": 128, "mean_from_the_stack_with_no_layer": 0.177}, "r2SCAN": {"vacuum_step_hafnia_less_silica_eV": -1.373, "slab_gap_eV": 3.567, "highest_filled_state_shares": {"O": 0.95, "Si": 0.0, "Hf": 0.04, "B": 0.0, "Ti": 0.0}, "lowest_empty_state_shares": {"O": 0.19, "Si": 0.0, "Hf": 0.04, "B": 0.02, "Ti": 0.75}, "threshold_shift_V": 0.357, "largest_force_left_eV_per_angstrom": 0.103, "dopants": {"B": {"effective_coordination_number": 2.95, "oxygen_bond_angstrom": 1.371, "share_of_its_oxygens_on_Si": 0.24, "share_of_its_oxygens_on_Hf": 0.59}, "Ti": {"effective_coordination_number": 4.42, "oxygen_bond_angstrom": 1.889, "share_of_its_oxygens_on_Si": 0.1, "share_of_its_oxygens_on_Hf": 0.7}}, "Si_O_Si_bridges": 44, "oxygens_on_one_Si": 8, "O_O_bonds": 0}, "structure_from_the_learned_potentials": {"cell_angstrom": [10.5, 10.5, 29.0], "elements": "O Si O O O Si Si Si Si O O Si O O O O Si O O O O O O Si O Si O O O O O Si O O O O Si O O Si O O Si O Si Si O O O Si Si Si Si O Si Si O Si O O O Si Si O O O O O O O O O O Hf O O O Hf Hf Hf O O O Hf O O O O Hf Hf Hf Hf O Hf Hf O O O O O Hf Hf O O O Hf Hf Hf O O O O O O O Hf O O O O O O O Hf O O Hf Hf Hf O O Hf O O O O Hf O O O O O O Hf B B O O B O O Ti B O O O O O O B O Ti O B O", "tags": "100111011111110000011000110101110111101010111000010100011101000001110001222211122121211111112122112221212221222211121112211212122111221122112212111111111111111111111", "positions_angstrom": [[4.63, 9.098, 11.863], [4.524, 10.298, 5.962], [1.972, 4.996, 6.508], [3.4, 0.024, 9.974], [4.7, 5.889, 10.7], [4.497, 2.695, 12.381], [3.104, 3.962, 7.078], [1.979, 5.99, 12.349], [5.982, 9.038, 10.958], [0.721, 8.652, 10.378], [0.465, 5.578, 12.749], [1.24, 8.859, 11.883], [4.509, 1.115, 12.074], [7.352, 2.468, 10.046], [4.598, 0.019, 7.6], [3.506, 0.895, 5.299], [0.924, 6.164, 6.973], [7.426, 4.479, 6.355], [9.435, 8.549, 8.672], [3.064, 5.637, 13.495], [6.803, 10.401, 11.181], [1.912, 10.171, 6.903], [0.801, 6.593, 8.542], [9.848, 1.529, 6.306], [2.141, 7.578, 12.192], [9.48, 5.723, 12.12], [3.828, 8.836, 5.738], [8.248, 1.714, 12.306], [4.62, 3.964, 6.411], [3.514, 2.691, 13.695], [3.968, 3.401, 10.999], [10.38, 7.518, 9.558], [3.237, 8.404, 8.256], [7.72, 3.431, 14.438], [8.583, 6.629, 13.143], [6.056, 3.195, 12.557], [3.669, 10.372, 11.572], [7.57, 10.186, 7.555], [8.797, 4.22, 12.183], [2.565, 8.672, 6.782], [0.069, 9.105, 12.973], [9.697, 3.078, 6.713], [7.71, 3.161, 12.86], [6.716, 7.645, 11.236], [6.132, 6.142, 11.428], [2.15, 1.126, 6.182], [9.974, 0.565, 7.619], [9.91, 5.659, 6.589], [6.497, 2.114, 6.942], [3.591, 4.764, 10.184], [7.138, 0.727, 6.372], [7.832, 1.108, 10.852], [8.919, 4.444, 7.061], [8.658, 4.427, 8.679], [4.135, 9.626, 8.885], [7.35, 4.021, 9.55], [5.501, 8.975, 9.425], [3.227, 5.664, 15.116], [6.092, 4.233, 8.557], [2.193, 10.167, 12.173], [2.488, 2.455, 7.078], [8.942, 10.105, 8.437], [6.124, 3.7, 7.014], [1.508, 7.546, 6.299], [8.492, 1.073, 5.527], [7.134, 5.151, 10.662], [8.889, 0.353, 9.891], [9.67, 6.517, 10.668], [3.309, 4.565, 8.543], [6.03, 0.002, 5.426], [0.724, 1.404, 5.449], [2.233, 5.289, 10.9], [3.595, 2.756, 21.883], [5.345, 3.873, 22.165], [0.098, 5.283, 21.683], [5.338, 5.244, 23.634], [10.187, 6.157, 16.051], [7.248, 0.16, 19.632], [5.029, 2.863, 18.143], [7.098, 1.29, 23.274], [7.096, 0.033, 21.692], [5.497, 1.226, 19.196], [1.844, 10.493, 23.646], [6.466, 4.388, 15.669], [7.092, 8.007, 21.875], [1.808, 4.986, 15.615], [1.928, 9.421, 20.07], [1.156, 9.328, 17.353], [3.675, 10.412, 19.544], [1.881, 2.957, 18.057], [0.21, 8.988, 19.161], [2.675, 1.559, 15.166], [3.583, 5.284, 21.683], [0.166, 5.345, 19.515], [8.849, 3.871, 22.168], [8.842, 5.246, 23.635], [1.354, 8.48, 14.868], [5.372, 4.003, 20.002], [8.85, 10.494, 23.644], [5.346, 10.494, 23.648], [5.343, 9.124, 22.175], [3.361, 5.585, 19.66], [3.592, 0.032, 21.691], [1.08, 1.902, 16.468], [0.098, 2.756, 21.885], [3.589, 6.535, 23.268], [1.846, 3.874, 22.171], [10.209, 0.284, 16.472], [0.097, 0.034, 21.687], [0.091, 8.008, 21.878], [5.349, 2.436, 23.694], [1.838, 7.687, 23.698], [2.93, 1.657, 19.111], [6.437, 4.417, 17.708], [8.452, 1.72, 19.574], [3.597, 1.287, 23.274], [6.342, 2.351, 16.468], [5.111, 6.592, 19.352], [9.954, 7.138, 18.537], [1.848, 2.436, 23.701], [5.343, 7.684, 23.696], [8.566, 1.385, 16.363], [0.03, 2.745, 18.992], [7.09, 6.537, 23.264], [10.204, 0.462, 18.556], [7.088, 5.282, 21.679], [5.622, 8.162, 18.177], [8.843, 9.124, 22.171], [0.097, 1.285, 23.275], [6.905, 9.823, 17.797], [3.608, 2.304, 16.707], [6.883, 5.352, 19.453], [7.099, 2.757, 21.88], [8.839, 7.686, 23.695], [6.297, 5.943, 13.077], [1.76, 6.704, 19.57], [1.841, 9.124, 22.171], [3.591, 8.007, 21.884], [7.416, 6.156, 15.196], [1.826, 4.142, 20.045], [1.842, 5.244, 23.645], [8.847, 2.437, 23.701], [9.168, 8.911, 16.52], [0.091, 6.538, 23.268], [6.553, 9.65, 16.407], [7.232, 1.352, 16.118], [6.701, 0.191, 15.563], [0.631, 0.222, 14.657], [0.719, 5.343, 16.382], [7.375, 6.908, 18.095], [3.496, 4.315, 18.132], [8.919, 7.214, 16.928], [0.674, 9.418, 14.176], [8.753, 4.756, 19.875], [3.315, 10.238, 15.401], [0.702, 4.744, 17.626], [3.816, 9.107, 17.955], [5.957, 8.472, 16.191], [5.483, 9.289, 20.007], [7.443, 6.291, 13.814], [3.346, 7.082, 15.925], [2.62, 8.777, 16.217], [8.799, 9.287, 20.027], [9.723, 1.691, 19.093], [4.591, 4.823, 15.408]]}, "structure_after_r2SCAN": {"cell_angstrom": [10.5, 10.5, 29.0], "elements": "O Si O O O Si Si Si Si O O Si O O O O Si O O O O O O Si O Si O O O O O Si O O O O Si O O Si O O Si O Si Si O O O Si Si Si Si O Si Si O Si O O O Si Si O O O O O O O O O O Hf O O O Hf Hf Hf O O O Hf O O O O Hf Hf Hf Hf O Hf Hf O O O O O Hf Hf O O O Hf Hf Hf O O O O O O O Hf O O O O O O O Hf O O Hf Hf Hf O O Hf O O O O Hf O O O O O O Hf B B O O B O O Ti B O O O O O O B O Ti O B O", "tags": "100111011111110000011000110101110111101010111000010100011101000001110001222211122121211111112122112221212221222211121112211212122111221122112212111111111111111111111", "positions_angstrom": [[4.643, 9.138, 11.883], [4.524, 10.298, 5.962], [1.972, 4.996, 6.508], [3.451, 0.066, 9.974], [4.706, 5.926, 10.692], [4.544, 2.743, 12.34], [3.104, 3.962, 7.078], [2.014, 6.042, 12.29], [5.989, 9.065, 10.974], [0.818, 8.746, 10.207], [0.514, 5.63, 12.736], [1.268, 8.907, 11.735], [4.527, 1.151, 12.11], [7.343, 2.482, 10.056], [4.598, 0.019, 7.6], [3.506, 0.895, 5.299], [0.924, 6.164, 6.973], [7.426, 4.479, 6.355], [9.435, 8.549, 8.672], [3.099, 5.809, 13.455], [6.813, 10.428, 11.197], [1.912, 10.171, 6.903], [0.801, 6.593, 8.542], [9.848, 1.529, 6.306], [2.157, 7.607, 11.991], [9.544, 5.772, 12.084], [3.828, 8.836, 5.738], [8.295, 1.76, 12.289], [4.62, 3.964, 6.411], [3.471, 2.849, 13.563], [4.113, 3.405, 10.911], [10.424, 7.565, 9.525], [3.237, 8.404, 8.256], [7.856, 3.603, 14.366], [8.623, 6.668, 13.09], [6.102, 3.226, 12.609], [3.695, 10.416, 11.578], [7.57, 10.186, 7.555], [8.874, 4.263, 12.083], [2.565, 8.672, 6.782], [0.014, 9.085, 12.733], [9.697, 3.078, 6.713], [7.788, 3.23, 12.811], [6.719, 7.669, 11.254], [6.139, 6.166, 11.416], [2.15, 1.126, 6.182], [9.974, 0.565, 7.619], [9.91, 5.659, 6.589], [6.497, 2.114, 6.942], [3.633, 4.767, 10.16], [7.138, 0.727, 6.372], [7.847, 1.126, 10.854], [8.919, 4.444, 7.061], [8.658, 4.427, 8.679], [4.135, 9.626, 8.885], [7.349, 4.028, 9.545], [5.499, 8.98, 9.442], [3.169, 5.782, 15.076], [6.092, 4.233, 8.557], [2.197, 10.204, 12.128], [2.488, 2.455, 7.078], [8.942, 10.105, 8.437], [6.124, 3.7, 7.014], [1.508, 7.546, 6.299], [8.492, 1.073, 5.527], [7.131, 5.163, 10.656], [8.888, 0.359, 9.887], [9.732, 6.603, 10.666], [3.309, 4.565, 8.543], [6.03, 0.002, 5.426], [0.724, 1.404, 5.449], [2.273, 5.219, 10.912], [3.4, 2.95, 21.611], [5.15, 4.067, 21.893], [-0.097, 5.477, 21.411], [5.143, 5.438, 23.362], [10.137, 6.36, 15.785], [7.052, 0.283, 19.344], [4.864, 3.054, 17.895], [6.902, 1.484, 23.002], [6.9, 0.227, 21.42], [5.298, 1.396, 18.916], [1.649, 10.687, 23.374], [6.422, 4.493, 15.463], [6.897, 8.201, 21.603], [1.733, 5.078, 15.484], [1.737, 9.592, 19.802], [0.963, 9.422, 17.096], [3.482, 10.598, 19.292], [1.686, 3.102, 17.796], [0.028, 9.083, 18.909], [2.539, 1.687, 14.96], [3.388, 5.478, 21.411], [-0.048, 5.502, 19.252], [8.653, 4.065, 21.895], [8.646, 5.44, 23.362], [1.289, 8.515, 14.642], [5.182, 4.191, 19.732], [8.655, 10.688, 23.372], [5.15, 10.688, 23.375], [5.147, 9.318, 21.902], [3.15, 5.769, 19.39], [3.397, 0.226, 21.418], [0.909, 2.014, 16.189], [-0.098, 2.95, 21.613], [3.393, 6.729, 22.996], [1.65, 4.068, 21.899], [10.029, 0.407, 16.223], [-0.098, 0.228, 21.414], [-0.104, 8.202, 21.606], [5.154, 2.63, 23.422], [1.642, 7.881, 23.426], [2.702, 1.823, 18.892], [6.375, 4.522, 17.485], [8.272, 1.827, 19.301], [3.401, 1.481, 23.002], [6.164, 2.497, 16.163], [4.902, 6.751, 19.071], [9.737, 7.252, 18.284], [1.653, 2.63, 23.429], [5.148, 7.878, 23.424], [8.361, 1.466, 16.128], [-0.143, 2.849, 18.737], [6.895, 6.731, 22.991], [10.03, 0.563, 18.292], [6.893, 5.476, 21.407], [5.401, 8.305, 17.875], [8.648, 9.318, 21.898], [-0.098, 1.479, 23.002], [6.68, 9.977, 17.494], [3.44, 2.417, 16.498], [6.704, 5.544, 19.195], [6.904, 2.951, 21.608], [8.643, 7.88, 23.423], [6.338, 5.955, 13.075], [1.545, 6.893, 19.289], [1.646, 9.318, 21.899], [3.395, 8.201, 21.612], [7.44, 6.32, 15.154], [1.629, 4.329, 19.778], [1.647, 5.438, 23.373], [8.651, 2.631, 23.429], [8.979, 9.012, 16.248], [-0.104, 6.732, 22.996], [6.334, 9.795, 16.108], [7.04, 1.469, 15.845], [6.488, 0.335, 15.261], [0.423, 0.216, 14.427], [0.593, 5.492, 16.162], [7.177, 7.087, 17.858], [3.306, 4.468, 17.884], [8.737, 7.319, 16.629], [0.554, 9.423, 13.966], [8.557, 4.9, 19.636], [3.142, 10.366, 15.196], [0.457, 4.861, 17.381], [3.618, 9.303, 17.71], [5.74, 8.616, 15.888], [5.297, 9.444, 19.728], [7.491, 6.372, 13.765], [3.242, 7.175, 15.934], [2.467, 8.903, 16.04], [8.602, 9.43, 19.753], [9.548, 1.796, 18.833], [4.532, 4.944, 15.369]]}, "run_times": ["melt and quench of 2 cells with the learned potential PET-MAD, 64 runs (165 atoms): 2,406 to 5,073 s each on 4 vCPUs (AMD EPYC, Intel Xeon).", "r²SCAN relaxation, 128 runs (165 atoms): 118 to 1,093 s each on 16 vCPUs (AMD EPYC, Intel Xeon).", "HSE06 single point, 4 runs (165 atoms): 463 to 652 s each on 16 vCPUs (AMD EPYC, Intel Xeon)."]}